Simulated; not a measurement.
{"formula": "AgAu6Al2", "space_group": "C2/m", "property": "plasma frequency and Fermi velocity", "method": {"name": "r²SCAN", "program": "The DFT code and BoltzTraP2 26.3.1", "known_error": "In our tests on 28 metals, its plasma frequencies missed the measured ones by 13% in the median and were mostly too high, most of all in the magnets Fe and FeSn, at 1.7 and 2.6 times the measured."}, "notes": ["BoltzTraP2 interpolated the bands from 7031 irreducible k-points. The sums over the Fermi surface are at 300 K, without spin–orbit coupling. The plasma frequency is Drude's, unscreened. All electrons are taken to have one mean free path λ, which isn't calculated. Correlations that make electrons heavier are left out."], "structure": {"cell": {"a": 12.222, "b": 4.158, "c": 8.074, "beta": 123.96}, "sites": [["Ag", "2a", 0, 0, 0], ["Au", "4i", 0.0705, 0, 0.4099], ["Au", "4i", 0.2643, 0, 0.3408], ["Au", "4i", 0.4143, 0, 0.1456], ["Al", "4i", 0.1963, 0, 0.8108]], "relaxed_in": "r²SCAN", "starting_structure": "a calculated one from the Alexandria database"}, "values": {"plasma_frequency_eV": 6.22, "rms_fermi_velocity_1e5_m_per_s": 10.0, "resistivity_times_mean_free_path_1e-16_ohm_m2": 13.3, "lowest_plasma_frequency_eV": 5.71, "highest_plasma_frequency_eV": 6.82, "resistivity_times_mean_free_path_along_best_axis_1e-16_ohm_m2": 11.1, "resistivity_times_mean_free_path_along_worst_axis_1e-16_ohm_m2": 15.6}, "ground_state": {"method": "r²SCAN", "program": "dft", "energy_above_hull_meV_per_atom": 85, "magnetic_order": "none"}, "notes_on_the_results": {"notes": ["The plasma frequency is 6.82 eV along b, 6.08 at 13° from the normal to the bc plane and 5.71 at 13° from c, with a root mean square of 6.22. On their own k-mesh, these sums have 0.28 states per eV and atom at the Fermi level.", "The resistivity times λ is 11.1 × 10⁻¹⁶ Ω m² along b, 13.9 at 5° from the normal to the bc plane and 15.6 at 5° from c, with a harmonic mean of 13.3."]}, "run_times": {"this_property": ["r²SCAN single point with band energies, 18 runs (9 atoms, 288 k-points): from 19 s (bands at 128 k-points) to 55 s (bands at 810 k-points) on 16 vCPUs (Intel Xeon), summing to 9.2 min.", "BoltzTraP2, band interpolation and Boltzmann transport, 4 runs (9 atoms, 6 bands): from 15 s (319 irreducible k-points) to 37 s (2,431 irreducible k-points) on 4 vCPUs (AMD EPYC), summing to 83 s.", "BoltzTraP2, band interpolation and Boltzmann transport (9 atoms, 6 bands, 7,031 irreducible k-points): 2.1 min on 32 vCPUs (Intel Xeon).", "Together these used 3.7 vCPU-hours."]}}